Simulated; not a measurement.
{"formula": "C11H11N3O6S", "space_group": "Cc", "property": "Bader charges", "method": {"name": "r²SCAN+rVV10, with Bader's analysis of the density", "program": "our DFT code", "known_error": "In our tests on over 100 crystals, our DFT code's and VASP's mean charges of an element differed by 0.01 e in the median, and by about 0.3 e at most, in perchlorates, where our DFT code's match a calculation with all the electrons."}, "notes": ["Sites are numbered by element in the order of the structure's list, and are given only where an element's atoms differ by 0.05 e or more.", "A Bader charge is not an oxidation state: in a salt it's usually smaller, and in an alloy it also counts how the atoms share the space.", "Our own script averages the atoms' charges, and gives any maximum of the density on a bond between two like atoms of a non-metal or metalloid to those atoms."], "caution": "The crystal's structure or ground state is in some doubt; see the notes after the results.", "values": {"mean_charges_e": {"C": 0.21, "H": 0.27, "O": -1.07, "N": -0.77, "S": 3.38}, "charges_of_unlike_sites_e": {"C1": -0.02, "C2": -0.2, "C3": 0.48, "C4": 0.07, "C5": 0.01, "C6": 1.18, "C7": 0.57, "C8": 0.32, "C9": -0.01, "C10": -0.02, "C11": -0.03, "H1": 0.18, "H2": 0.07, "H3": 0.14, "H4": 0.55, "H5": 0.64, "H6": 0.17, "H7": 0.09, "H8": 0.53, "H9": 0.07, "H10": 0.52, "H11": 0.06, "O1": -0.49, "O2": -1.41, "O3": -1.21, "O4": -1.42, "O5": -1.41, "O6": -0.5, "N1": -1.36, "N2": -1.32, "N3": 0.37}, "mean_basin_volumes_Å3": {"C": 10.5, "H": 4.7, "O": 16.6, "N": 12.3, "S": 5.2}}, "structure": {"cell": {"a": 8.904, "b": 13.196, "c": 10.811, "beta": 94.07}, "sites": [["C", "4a", 0, 0.0053, 0], ["C", "4a", 0.0364, 0.0922, 0.9354], ["C", "4a", 0.1012, 0.2766, 0.4127], ["C", "4a", 0.1352, 0.2833, 0.5384], ["C", "4a", 0.2488, 0.2211, 0.5907], ["C", "4a", 0.2921, 0.1521, 0.3871], ["C", "4a", 0.3044, 0.4679, 0.8413], ["C", "4a", 0.326, 0.1561, 0.5176], ["C", "4a", 0.3377, 0.4432, 0.2785], ["C", "4a", 0.3848, 0.443, 0.9531], ["C", "4a", 0.4547, 0.3819, 0.3252], ["H", "4a", 0.0141, 0.3211, 0.3636], ["H", "4a", 0.0625, 0.0138, 0.5866], ["H", "4a", 0.0765, 0.337, 0.5928], ["H", "4a", 0.153, 0.215, 0.2466], ["H", "4a", 0.1943, 0.3443, 0.8389], ["H", "4a", 0.2789, 0.222, 0.6895], ["H", "4a", 0.2719, 0.425, 0.1933], ["H", "4a", 0.33, 0.0981, 0.2136], ["H", "4a", 0.3558, 0.3748, 1.0017], ["H", "4a", 0.4514, 0.0555, 0.3374], ["H", "4a", 0.4844, 0.3142, 0.2753], ["O", "4a", 0.0319, 0.4487, 0.0117], ["O", "4a", 0.1281, 0.2331, 0.0932], ["O", "4a", 0.1942, 0.408, 0.7912], ["O", "4a", 0.2347, 0.2274, 0.8922], ["O", "4a", 0.3019, 0.0986, 0.0484], ["O", "4a", 0.4533, 0.0902, 0.6904], ["N", "4a", 0.1766, 0.213, 0.3426], ["N", "4a", 0.36, 0.0962, 0.307], ["N", "4a", 0.4446, 0.095, 0.5767], ["S", "4a", 0.1858, 0.1679, 0.9964]], "relaxed_in": "r²SCAN+rVV10", "starting_structure": "a measured one from the Crystallography Open Database"}, "ground_state": {"method": "r²SCAN+rVV10", "program": "our DFT code", "energy_above_hull_meV_per_atom": 305, "magnetic_order": "none"}, "notes_on_the_results": {"notes": ["The basins leave out 3% of the cell, where the density is under 0.001 electrons per bohr³.", "The remaining notes are on the crystal's structure and ground state.", "Its volume ends 5% smaller than in the measured structure from which it began. The calculation leaves out thermal and zero-point expansion.", "In our tests on crystals of molecules, so narrow a gap in r²SCAN+rVV10 was typically 25 to 40% narrower than HSE06's, which may itself be too narrow."]}, "run_times": {"this_property": ["Our DFT code, r²SCAN+rVV10 single point with Bader charges (64 atoms, 63 k-points): 46 s on 16 vCPUs (Intel Xeon)."]}}